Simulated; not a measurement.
{"formula": "K2MnBr2Cl2", "space_group": "Immm", "property": "effective masses", "method": {"name": "r²SCAN+U+rVV10 without spin–orbit coupling or phonons, as the bare bands' conductivity masses, averaged over each edge's carriers at 300 K", "program": "The DFT code and BoltzTraP2 26.3.1", "known_error": "We have no test on magnets, whose masses depend strongly on the functional and the U."}, "notes": ["A carrier's mass is the harmonic mean over directions.", "The distance to the next band is the least at one k-point, among the states within 0.1 eV of the edge.", "The moments are held in their order, which a real crystal may have lost at 300 K. Another order, even of nearly the same energy, can halve or double a heavy mass.", "Values are capped at 50 mₑ. A heavier mass is only rough, and the interpolation's noise can make it far too light.", "These masses can depend strongly on the U, and with the same U two codes differed by a quarter in one of our tests. Real carriers in such a crystal may hop as small polarons, which are left out.", "The remaining notes are on the crystal's structure and ground state.", "In our tests on five chlorides and bromides, the gap in r²SCAN with a U was up to 1.5 eV too narrow.", "r²SCAN+U+rVV10 can choose the wrong magnetic order, or give one to a crystal that really has none."], "values": {"electron_mass_mₑ": 0.95, "electron_masses_by_direction_mₑ": {"along a": 0.48, "along b": 1.6, "along c": 2.0}, "electron_density_of_states_mass_mₑ": 0.94, "effective_density_of_conduction_states_at_300_K_per_cm3": 2.3e+19, "distance_to_the_next_conduction_band_of_its_spin_eV": 0.37, "hole_mass_mₑ": 1.6, "hole_masses_by_direction_mₑ": {"along b": 0.79, "along a": 1.5, "along c": "over 50"}, "hole_density_of_states_mass_mₑ": 3.9, "effective_density_of_valence_states_at_300_K_per_cm3": 2e+20, "distance_to_the_next_valence_band_of_its_spin_eV": 0.07}, "structure": {"cell": {"a": 4.104, "b": 7.179, "c": 13.508}, "sites": [["K", "4i", 0, 0, 0.3442], ["Mn", "2b", 0, 0.5, 0.5], ["Br", "4g", 0, 0.257, 0], ["Cl", "4j", 0.5, 0, 0.1813]], "relaxed_in": "r²SCAN+U+rVV10 (U = 1.7 eV on Mn)", "starting_structure": "a calculated one from the Alexandria database"}, "ground_state": {"method": "r²SCAN+U+rVV10", "program": "dft", "energy_above_hull_meV_per_atom": 47, "magnetic_order": "antiferromagnetic"}, "notes_on_the_results": {"notes": ["Holes: 0.79 mₑ along b, 1.54 along a and 55 along c, with a harmonic mean of 1.56. Their density-of-states mass, with all bands and valleys, is 3.93 mₑ. At the edge's own wavevector, the next band of its spin lies 0.23 eV lower. Among the states within 0.1 eV of the edge, that vertical distance falls to about 0.07 eV.", "The magnetic cell is twice as large as the crystal's primitive cell. That folds the bands, so the next band can be the same one, brought from another wavevector."]}, "run_times": {"this_property": ["r²SCAN+U+rVV10 single point with band energies, 6 runs (14 atoms, 96 k-points, spin-polarised): from 15 s (bands at 1 k-point) to 65 s (bands at 320 k-points) on 16 vCPUs (Intel Xeon), summing to 4.6 min.", "BoltzTraP2, band interpolation and Boltzmann transport (14 atoms, 8 bands, 556 irreducible k-points): 8 s on 4 vCPUs (Intel Xeon).", "Together these used 74 vCPU-minutes."]}}